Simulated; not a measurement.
{"formula": "Ca2Ir2ZnSn3", "space_group": "Cm", "property": "Mössbauer parameters", "of": {"nucleus": "119Sn"}, "method": {"name": "r²SCAN", "program": "dft", "known_error": "In our tests its isomer shifts missed 27 measured ones by 0.12 mm/s on average, and its splittings were typically a quarter off, and too large for tin(II)."}, "notes": ["The parameters are for atoms at rest. Velocities are for the γ ray of 23.87 keV. The splitting has the sign of eQVzz, for the excited level's tabulated quadrupole moment Q of −132 mb (Stone, IAEA, INDC(NDS)-0833, 2021). A site's number counts its element's sites in the structure's order.", "The isomer shift is against CaSnO₃ or SnO₂, from the density at the nucleus by a straight line that is fitted to the measured shifts of 27 sites. How well it ranks similar crystals hasn't been tested.", "Spin–orbit coupling is left out, which can move the gradients at and beside Ir and Sn. In our tests it moved some heavy elements' by next to nothing, and Bi's in Bi₂Se₃ by over half."], "values": {"sites": {"Sn1": {"isomer_shift_mm_per_s": 1.73, "quadrupole_splitting_mm_per_s": -0.82, "Vzz_1e21_V_per_m2": 9.7, "asymmetry": 0.33, "Vzz_axis": "at 66° to its shortest bond (to Ir)"}, "Sn2": {"isomer_shift_mm_per_s": 1.78, "quadrupole_splitting_mm_per_s": -1.16, "Vzz_1e21_V_per_m2": 13.7, "asymmetry": 0.36, "Vzz_axis": "along a"}, "Sn3": {"isomer_shift_mm_per_s": 1.74, "quadrupole_splitting_mm_per_s": -1.33, "Vzz_1e21_V_per_m2": 16.0, "asymmetry": 0.04, "Vzz_axis": "along a"}}, "mean_isomer_shift_mm_per_s": 1.75}, "structure": {"cell": {"a": 10.652, "b": 4.307, "c": 7.519, "beta": 89.86}, "sites": [["Ca", "2a", 0, 0, 0], ["Ca", "2a", 0.1336, 0, 0.5227], ["Ir", "2a", 0.2762, 0, 0.0076], ["Ir", "2a", 0.8503, 0, 0.5036], ["Zn", "2a", 0.7246, 0, 0.8088], ["Sn", "2a", 0.4134, 0, 0.7105], ["Sn", "2a", 0.4189, 0, 0.305], ["Sn", "2a", 0.7084, 0, 0.1999]], "relaxed_in": "r²SCAN", "starting_structure": "a calculated one from the Open Quantum Materials Database"}, "ground_state": {"method": "r²SCAN", "program": "dft", "energy_above_hull_meV_per_atom": 15, "magnetic_order": "none"}, "notes_on_the_results": {"notes": ["By Löwdin's projections, Sn1's valence shell holds 1.43 s and 3.09 p electrons, of which the p orbital along the axis of Vzz holds 1.07 electrons, and the two across it 1.01 each on average; Sn2's valence shell holds 1.40 s and 2.79 p electrons, of which the p orbital along the axis of Vzz holds 0.85 electrons, and the two across it 0.97 each on average; Sn3's valence shell holds 1.42 s and 2.89 p electrons, of which the p orbital along the axis of Vzz holds 0.84 electrons, and the two across it 1.02 each on average. These counts move charge from anions to cations, so they compare only between sites with like neighbours, and to about 0.03 electron. In our tests an imbalance of under 0.2 electron followed the gradient poorly. In a few test crystals an s electron was worth about +3.6 mm/s of shift, and a p electron −0.4."]}, "run_times": {"this_property": ["r²SCAN single point with electric field gradients, 2 runs (8 atoms): 26 s (1,080 k-points) and 55 s (2,240 k-points) on 16 vCPUs (AMD EPYC).", "r²SCAN single point (8 atoms, 540 k-points): 18 s on 16 vCPUs (AMD EPYC).", "Together these used 26 vCPU-minutes."]}}